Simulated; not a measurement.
{"material": "amorphous Hf₄₈Y₃₅Al₁₁Ti₆ oxide", "nominal_atomic_percent": {"Al": 3.97, "Hf": 17.33, "O": 63.9, "Ti": 2.17, "Y": 12.64}, "how_its_cells_were_made": "The learned potential PET-MAD-S 1.6 cooled 6 melts of about 99 atoms (starting temperature 3900 to 4500 K) at 87 to 99 K/ps, with its pressure corrected to DFT's, to 45% of their starting temperature, and then to 300 K in a few ps. VASP, in r²SCAN+rVV10 without spin, then relaxed each glass's atoms and volume at 0 K. Springs kept the hot anions from pairing. So fast a quench leaves more disorder than a real glass has, and the composition may really crystallise or unmix.", "cell": "Number 3 of 6. One cell's values scatter about the glass's.", "atoms_in_the_cell": {"Al": 4, "Hf": 17, "O": 65, "Ti": 2, "Y": 14}, "structure": {"method": "A learned potential's quench, last relaxed in r²SCAN+rVV10 by our DFT code.", "cubic_cell_side_angstrom": 11.064, "positions_angstrom": {"Al": [[1.93, 8.85, 7.26], [10.79, 0.86, 3.11], [5.41, 8.96, 4.03], [8.38, 9.9, 3.66]], "Hf": [[0.99, 0.57, 8.28], [3.47, 1.67, 0.31], [2.7, 10.57, 2.73], [7.81, 6.51, 8.36], [4.11, 2.46, 8.14], [7.53, 9.34, 6.61], [9.18, 10.41, 0.44], [10.88, 2.07, 10.81], [4.41, 5.23, 1.41], [4.23, 4.47, 4.69], [3.85, 7.13, 9.93], [5.58, 0.61, 4.98], [9.27, 1.02, 5.94], [10.27, 7.23, 5.58], [9.96, 4.17, 4.29], [7.22, 5.9, 3.73], [1.92, 4.64, 9.81]], "O": [[0.21, 5.4, 9.02], [3.54, 6.21, 5.35], [2.79, 3.14, 4.46], [6.81, 10.2, 8.43], [1.92, 7.62, 10.07], [3.78, 0.46, 4.12], [9.45, 7.48, 7.5], [0.19, 2.53, 8.9], [4.85, 7.1, 0.71], [7.41, 0.25, 5.8], [1.59, 8.95, 1.86], [7.74, 0.67, 10.51], [1.08, 7.94, 6.03], [2.44, 10.54, 6.94], [8.72, 6.67, 10.12], [8.74, 8.81, 5.02], [1.03, 10.94, 3.8], [6.59, 10.28, 3.44], [2.92, 5.57, 0.13], [9.35, 9.4, 2.27], [6.24, 7.54, 3.61], [10.22, 0.88, 1.41], [0.0, 7.55, 3.63], [8.16, 6.38, 1.96], [5.97, 3.13, 8.57], [3.17, 3.05, 9.87], [10.06, 0.3, 9.7], [10.91, 6.82, 0.81], [5.64, 1.63, 0.67], [4.45, 3.88, 6.64], [4.22, 9.17, 9.93], [5.98, 2.48, 4.47], [1.64, 0.76, 10.27], [8.31, 3.93, 3.03], [6.72, 7.57, 7.01], [10.71, 9.23, 0.06], [4.9, 1.1, 6.75], [9.02, 3.01, 5.76], [5.56, 4.78, 3.1], [3.71, 8.91, 3.58], [3.32, 5.56, 8.65], [10.93, 5.19, 5.86], [0.08, 2.41, 3.89], [2.03, 1.36, 1.82], [8.9, 5.97, 4.75], [4.41, 0.78, 9.44], [9.2, 10.41, 7.33], [6.25, 5.22, 5.51], [0.86, 3.64, 0.37], [8.4, 1.85, 7.9], [5.94, 6.62, 9.28], [3.82, 3.27, 1.53], [11.02, 4.82, 2.77], [0.9, 9.49, 8.6], [5.53, 9.57, 5.74], [0.08, 1.0, 6.51], [8.16, 4.67, 7.91], [7.49, 9.28, 0.27], [9.3, 0.36, 3.99], [9.21, 3.22, 10.9], [3.74, 10.71, 0.97], [3.03, 5.46, 2.94], [2.28, 1.97, 7.46], [3.51, 8.11, 7.67], [6.26, 4.46, 0.61]], "Ti": [[8.39, 0.29, 8.73], [10.92, 8.22, 1.9]], "Y": [[10.82, 7.53, 9.57], [4.53, 10.13, 7.85], [7.0, 7.17, 0.38], [5.74, 10.59, 10.86], [7.07, 2.9, 10.3], [4.76, 6.29, 7.1], [10.24, 4.01, 7.66], [2.26, 7.29, 3.99], [9.66, 5.05, 1.09], [2.03, 1.31, 5.36], [6.41, 2.92, 2.36], [2.03, 9.65, 10.75], [6.82, 3.38, 6.58], [1.75, 3.54, 2.54]]}}, "density": {"method": "The volume that VASP's r²SCAN+rVV10 gave after the learned potential's quench.", "known_error": "It was 4% from the measured density (root mean square) in 45 oxide glasses and dense films.", "g_per_cm3": 6.77}, "thermal_conductivity": {"method": "Calculated by the harmonic theory of Allen and Feldman, in r²SCAN+rVV10 without spin, by our plane-wave PAW DFT code. That relaxed the cell's atoms again at its volume, to 0.003 eV/Å, and found its force constants by perturbation theory, at 500 eV and Γ. They were interpolated to 4×4×4 wavevectors, with the long-ranged forces of the Born charges. A mode's diffusivity sums its couplings to the others by the heat flux, and we gave that sum's delta function a Gaussian's standard deviation of 1.1 meV, which is four spacings of the lower half of the modes. The modes have Bose–Einstein statistics, and the structure is frozen at every temperature. Anharmonicity, the long free paths of sound waves, any electrons' heat and a film's interfaces are left out.", "known_error": "It usually reads low, and it failed its check on films. For about 55 bulk oxide glasses at room temperature, it gave a median 0.8 of the measured value, and 0.65 to 1.1 for eight in ten. About a quarter of those were measured as diffusivities, which we multiplied by our own heat capacities. For 19 oxide and nitride films the median was 0.8 too, but that range was 0.5 to 1.6, and it predicted the changes between one laboratory's films no better than assuming none. In–Zn and In–Ga–Zn oxides read 0.45 to 0.75, and no oxide of Hf or Zr could be checked. Other temperatures are nearly unchecked, and the cold values can be much lower still, as Si₃N₄'s was at 100 K.", "cautions": ["Some of these results are doubtful; see the notes after them."], "at_300_k_w_per_m_k": 0.816, "along_x_y_and_z_at_300_k_w_per_m_k": [0.851, 0.764, 0.833], "by_temperature_w_per_m_k": {"100 K": 0.415, "150 K": 0.567, "200 K": 0.679, "250 K": 0.759, "300 K": 0.816, "400 K": 0.888, "500 K": 0.927, "600 K": 0.951}, "notes_on_the_results": {"cautions": ["In this cell, some interpolated modes away from Γ are imaginary, and are left out."]}}, "dielectric_response": {"method": "Perturbation theory in r²SCAN+rVV10 by our DFT code, on a shifted 2×2×2 mesh, with the ions' part from the harmonic modes at Γ. One soft mode can dominate that part in a cell.", "known_error": "These weren't themselves checked against measurements. In 356 oxide cells both constants were a median 2% above those of a method in VASP, whose static constant erred by about 25% against measured oxides. That one was 1.6 to 1.8 times too high for five of nine films with much La or Zr, and only 0.4 to 0.6 of the four highest measured constants, those of Nb₂O₅, SrTa₂O₆, LaLuO₃ and a bismuth borate.", "electronic_dielectric_constant": 3.96, "static_dielectric_constant": 19.2, "mean_born_charges_e": {"Al": 2.92, "Hf": 4.82, "O": -2.39, "Ti": 4.14, "Y": 3.82}}, "run_times": ["r²SCAN+rVV10 relaxation, perturbation theory with a field and Allen–Feldman sums in our DFT code (102 atoms): 692 s on 16 vCPUs (AMD EPYC)."]}